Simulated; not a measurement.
{"formula": "Ta2WS6", "space_group": "C2/m", "property": "optical response and colour of a metal", "method": {"name": "r²SCAN+rVV10", "program": "dft", "known_error": "In our tests on 21 metals, its reflectance near 633 nm missed the measured one by 4 percentage points in the median, but by 19 to 28 in copper, TiN and AuAl₂, and in an earlier test by 38 in VN."}, "notes": ["The spectrum is that of independent particles, without local fields or spin–orbit coupling. The free electrons' damping isn't calculated, but taken as 0.1 eV. The transitions between bands are smeared by 0.1 eV, and their lifetimes, which would smooth peaks and dips, are left out.", "A reflectance is a flat surface's at normal incidence, and the colour is that of its mirror reflection in daylight. They and ε are means over polarisations. The film is free-standing and has that mean ε, and the sunlight is AM1.5G. The sphere is far smaller than the wavelength, and a value for a range is a mean over photon energy.", "Local fields would change ε most for light polarised perpendicular to its layers.", "The lowest plasmon is taken as the first energy at which ε₁ rises through zero with an ε₂ under 2, or under 5 if that zero is sharp. The strongest peak of energy loss can lie far higher. Over 8 eV ε₁ often grazes zero, so the plasmon can be many eV wide, and another zero could have counted. Its energy hasn't been tested against measurement."], "values": {"unscreened_plasma_energy_of_free_electrons_eV": 1.84, "least_unscreened_plasma_energy_over_polarisations_eV": 0.98, "polarisation_of_plasmon_and_onset": "in the direction in which the crystal conducts best", "lowest_plasmon_eV": 21.94, "interband_onset_eV": null, "reflectance_percent": {"450 nm": 43, "550 nm": 42, "633 nm": 39, "650 nm": 38}, "permittivity_at_633_nm": {"ε1": 13, "ε2": 11}, "interband_ε2": {"0.5 eV": 10, "0.75 eV": 4.9, "1 eV": 5.8, "1.25 eV": 6.7, "1.5 eV": 7.5, "2 eV": 12, "3 eV": 4.4, "5 eV": 8.1}, "colour_CIELAB": {"L*": 71, "a*": -2, "b*": 0, "C*": 2}, "sunlight_absorbed_by_an_opaque_piece_percent": 63, "daylight_through_a_10_nm_film_percent": 30, "width_of_hyperbolic_range_eV": 0.31, "absorption_of_a_small_sphere_in_water_um2_per_um3": {"400 to 700 nm": 15, "700 to 1350 nm": 5.0}, "mean_interband_ε2_from_800_to_2500_nm": 6.4}, "structure": {"cell": {"a": 15.61, "b": 3.361, "c": 7.114, "beta": 109.8}, "sites": [["Ta", "4i", 0.3499, 0, 0.7013], ["W", "2a", 0, 0, 0], ["S", "4i", 0.1676, 0, 0.0716], ["S", "4i", 0.1724, 0, 0.5669], ["S", "4i", 0.4919, 0, 0.2453]], "relaxed_in": "r²SCAN+rVV10", "starting_structure": "a calculated one from the Alexandria database"}, "ground_state": {"method": "r²SCAN+rVV10", "program": "dft", "energy_above_hull_meV_per_atom": 84, "magnetic_order": "none"}, "notes_on_the_results": {"notes": ["The free electrons' plasma energy is 1.84 eV (2.8 along b, 1.3 nearly perpendicular to the ab plane and 1.0 at 5° from a). The plasmon is given for light polarised in the direction in which the crystal conducts best. That polarisation's ε₁ first rises through zero at 1.06 eV, but with an ε₂ of 5.8 that is too damped to count as a plasmon. The lowest zero that is sharp, or has little loss, is the plasmon at 21.94 eV.", "Up to 8 eV, the mean ε₂ of the transitions between bands has local peaks of 16 at 2.3 eV and 11 at 6.1 eV. For light polarised in the direction in which the crystal conducts best, the ε₂ of the transitions between bands is already over 1 at 0.3 eV, the lowest energy that is looked at, so no onset is given. A clear window, in which it stays under 1 just above the plasmon, is looked for only where the plasmon lies under 5 eV.", "At 633 nm, by axis, ε is 8.2 + 2.4i at 32° from a, 9.5 + 17i along b and 22 + 14i at 52° from c. Depending on the polarisation, the reflectance runs from 25 to 47%, a contrast of 22 points.", "Between 0.5 and 5 eV, a small sphere of it in water absorbs with its most prominent peak at 3.08 eV, where its cross-section for each volume is 40 μm² per μm³ and ε is −2.4 + 4.8i for the polarisation that absorbs most. The sphere's plasmon needs ε₁ near −3.5 and a small ε₂.", "From 0.56 eV to 0.87 eV the crystal is hyperbolic: ε₁ is negative for one polarisation and positive for another, and in both larger in size than ε₂. The loss matters least at 0.68 eV, where ε is −24 + 9.3i along b and 6.7 + 2.7i at 30° from c. Its lower end is set by the positive ε₁, and just beyond it ε is 3.7 + 3.9i at 25° from c. Its upper end is set by the negative ε₁, and just beyond it ε is −7.2 + 7.4i along b."]}, "run_times": {"this_property": ["r²SCAN+rVV10 single point with independent-particle optics (9 atoms, 405 k-points, 106 bands, k·p interpolation between the k-points): 56 s on 16 vCPUs (Intel Xeon)."]}}